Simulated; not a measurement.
{"formula": "Mn7AuN2", "space_group": "P4/mmm", "property": "magnetic ground state among collinear orders", "method": {"name": "r²SCAN", "program": "dft", "known_error": "On metals of V to Ni other than oxides and halides in our tests, it told rightly whether a magnet has a net moment or is an antiferromagnet in 82 of 96, made strong magnets' net moments 14% too large on average, and gave moments to 13 of 22 that have no magnetic order. Its competing phases and elements may have used any of our builds. Put on one zero, their energies agreed within 0.13 meV per atom in nine of ten, but about one magnetic run in fifty ended in another state."}, "notes": ["The moments are spins alone, and a site's is that within a sphere whose radius is about 0.4 of its atom's shortest bond.", "A label such as Mn1 counts that element's sites, in the structure's order.", "The values with spin–orbit coupling rest on a further run, with no atom moved and the spins started along c. All the others leave it out.", "Moments that are too large can reverse the polarisation's sign, as they do in iron.", "In our tests r²SCAN made most magnetic metals' net moments too large, a few by over half. A weak moment can be several times too large, and even a large one may not be real.", "r²SCAN's large moments on Mn made several metals' volumes over 5% too large in our tests."], "caution": "Some of these results are doubtful; see the notes after them.", "values": {"magnetic_order": "ferrimagnetic", "kind_of_order_is_decided_in_this_method": true, "net_moment_μB_per_formula_unit": 16.92, "magnetisation_T": 1.54, "site_moments_μB": {"Mn1": 3.11, "Mn2": 3.26, "Mn3": -4.22, "Mn4": 3.18, "Au": 0.09, "N": -0.07}, "spin_polarisation_at_fermi_level_percent": -19, "with_spin_orbit": {"sizes_of_spin_moments_μB": {"Mn": {"from": 3.11, "to": 4.22}}, "net_spin_moment_μB_per_formula_unit": 16.92}, "without_it_on_the_same_k_points": {"sizes_of_spin_moments_μB": {"Mn": {"from": 3.11, "to": 4.23}}, "net_spin_moment_μB_per_formula_unit": 16.91}, "list_of_orders": [{"order": "the ground state's order (spins opposed in all of the Mn1–Mn3 pairs at 2.82 Å, none of the Mn2–Mn4 pairs at 2.82 Å, none of the Mn1–Mn4 pairs at 2.85 Å, none of the bridged Mn4–Mn4 pairs at 3.98 Å and none of the Mn1–Mn2 pairs at 4.04 Å)", "energy_meV_per_magnetic_atom": -125}, {"order": "spins opposed in all of the Mn1–Mn3 pairs at 2.82 Å, all of the Mn2–Mn4 pairs at 2.82 Å, none of the Mn1–Mn4 pairs at 2.85 Å, none of the bridged Mn4–Mn4 pairs at 3.98 Å and all of the Mn1–Mn2 pairs at 4.04 Å", "energy_meV_per_magnetic_atom": -105}, {"order": "spins opposed in all of the Mn1–Mn3 pairs at 2.82 Å, half of the Mn2–Mn4 pairs at 2.82 Å, none of the Mn1–Mn4 pairs at 2.85 Å, none of the bridged Mn4–Mn4 pairs at 3.98 Å and half of the Mn1–Mn2 pairs at 4.04 Å", "energy_meV_per_magnetic_atom": -101}, {"order": "spins opposed in half of the Mn1–Mn3 pairs at 2.82 Å, half of the Mn2–Mn4 pairs at 2.82 Å, half of the Mn1–Mn4 pairs at 2.85 Å, all of the bridged Mn4–Mn4 pairs at 3.98 Å and all of the Mn1–Mn2 pairs at 4.04 Å", "energy_meV_per_magnetic_atom": -9.9}, {"order": "parallel spins", "energy_meV_per_magnetic_atom": 0}]}, "structure": {"cell": {"a": 3.996, "c": 7.992}, "sites": [["Mn", "1a", 0, 0, 0], ["Mn", "1b", 0, 0, 0.5], ["Mn", "1c", 0.5, 0.5, 0], ["Mn", "4i", 0, 0.5, 0.2484], ["Au", "1d", 0.5, 0.5, 0.5], ["N", "2g", 0, 0, 0.2492]], "relaxed_in": "r²SCAN", "starting_structure": "a calculated one, made by putting other elements into a structure from the Materials Project or the Crystallography Open Database and relaxing it with the learned potential PET-OMat"}, "ground_state": {"method": "r²SCAN", "program": "dft", "energy_above_hull_meV_per_atom": 0}, "notes_on_the_results": {"notes": ["By their coarse meshes of k-points, the list's energies can be several meV off.", "The polarisation is averaged over about 0.1 eV, and is negative since it favours the minority spin.", "Spins are opposed in all of the Mn3–Mn4 pairs at 2.82 Å and in all of the Mn1–Mn3 pairs at 2.83 Å. The pairs that N bridges at over 140° are Mn–N–Mn at 4.00 Å (180°), all parallel.", "This is the lowest state found from 36 collinear starts. The list's distances and energies, per Mn, are from rougher runs with fewer k-points, on the structure relaxed from parallel spins. With the two compared states relaxed and with the full k-points, this state lies 129 meV per Mn below parallel spins. The list leaves out further states, from −97 up."]}}